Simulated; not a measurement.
{"formula": "LaIn2Bi", "space_group": "P4/mmm", "property": "electric field gradients and quadrupole couplings", "method": {"name": "r²SCAN+rVV10", "program": "dft", "known_error": "In our tests on 74 crystals, 83 quadrupole couplings of various elements lay typically 10% from the measured ones, and within 25% four times in five, though small ones can be far off."}, "notes": ["The gradients are for atoms at rest. Vzz is the tensor's principal value of largest size. A coupling is the size of eQVzz/h, for the isotope's tabulated quadrupole moment Q (Stone, IAEA, INDC(NDS)-0833, 2021, and for Bi arXiv:2503.19488). The gradients are calculated with harder PAW data than usual, which can change the gradients at elements other than Bi by about a tenth.", "Spin–orbit coupling is left out, which can move the gradients at and beside In and Bi. In our tests it moved some heavy elements' by next to nothing, and Bi's in Bi₂Se₃ by over half."], "caution": "Some of these results are doubtful; see the notes after them.", "values": {"sites": {"La": {"Vzz_1e21_V_per_m2": -0.3, "asymmetry": 0.0, "isotope": "139La", "quadrupole_coupling_size_MHz": 1.51, "highest_NQR_line_MHz": 0.323}, "In": {"Vzz_1e21_V_per_m2": -12.1, "asymmetry": 0.79, "isotope": "115In", "quadrupole_coupling_size_MHz": 226, "highest_NQR_line_MHz": 35.7}, "Bi": {"Vzz_1e21_V_per_m2": 51.2, "asymmetry": 0.0, "Vzz_axis": "along c", "isotope": "209Bi", "quadrupole_coupling_size_MHz": 522, "highest_NQR_line_MHz": 87.1}}}, "structure": {"cell": {"a": 4.769, "c": 4.948}, "sites": [["La", "1a", 0, 0, 0], ["In", "2e", 0, 0.5, 0.5], ["Bi", "1c", 0.5, 0.5, 0]], "relaxed_in": "r²SCAN+rVV10", "starting_structure": "a calculated one from the Alexandria database"}, "ground_state": {"method": "r²SCAN+rVV10", "program": "dft", "energy_above_hull_meV_per_atom": 19, "magnetic_order": "none"}, "notes_on_the_results": {"notes": ["By Löwdin's projections, Bi's p orbital along the axis of Vzz holds 0.95 electrons, and the two across it 1.13 each on average. These counts move charge from anions to cations, so they compare only between sites with like neighbours, and to about 0.03 electron. In our tests an imbalance of under 0.2 electron followed the gradient poorly.", "At La and In, a coarser mesh of k-points may change the gradient by up to a quarter, or by 0.04 × 10²¹ V/m² where it is small."]}, "run_times": {"this_property": ["r²SCAN+rVV10 single point with electric field gradients, 2 runs (4 atoms, 800 eV cutoff): 17 s (3,528 k-points) and 45 s (9,072 k-points) on 16 vCPUs (AMD EPYC).", "r²SCAN+rVV10 single point (4 atoms, 1,764 k-points): 20 s on 4 vCPUs (AMD EPYC).", "Together these used 18 vCPU-minutes."]}}